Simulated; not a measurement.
{"formula": "Ba2Be2O(BO3)2", "space_group": "P-6c2", "property": "relaxed structure and formation energy", "method": {"name": "r²SCAN", "program": "dft", "known_error": "On oxides and halides in our tests, it missed measured formation enthalpies by 0.07 eV per atom and volumes by 1% on average. Its competing phases and elements may have used any of our builds. Put on one zero, their energies agreed within 0.13 meV per atom in nine of ten, but about one magnetic run in fifty ended in another state."}, "notes": ["A learned potential took the relaxation's first steps, and DFT finished it. No distortion of lower symmetry was looked for, except any that an order of spins or orbitals brings, so the crystal may be unstable against one.", "The hull is built from a list of measured and predicted phases of these elements, in the same method. Most of those were relaxed by a learned potential and then loosely by DFT, which in a few left the potential's cell as it was.", "A label such as Ba1 counts that element's sites, in the structure's order.", "The formation energy is relative to bcc Ba, hcp Be, α-rhombohedral B and O₂ molecules.", "Our list of phases has no other structure of this formula, so none was compared.", "The gap in r²SCAN is typically 20 to 30% too narrow, by our tests."], "structure": {"cell": {"a": 4.801, "c": 16.165}, "sites": [["Ba", "2a", 0, 0, 0], ["Ba", "2b", 0, 0, 0.25], ["Be", "4h", "1/3", "2/3", 0.0983], ["B", "4i", "2/3", "1/3", 0.1322], ["O", "2c", "1/3", "2/3", 0], ["O", "12l", 0.4135, 0.0224, 0.1337]], "relaxed_in": "r²SCAN", "before_relaxation": {"source": "a guess, made by putting other elements into another crystal's structure, and relaxing or resizing it with learned potentials", "space_group": "P-6c2", "cell": {"a": 4.8, "c": 16.151}, "sites": [["Ba", "2a", 0, 0, 0], ["Ba", "2b", 0, 0, 0.25], ["Be", "4h", "1/3", "2/3", 0.0982], ["B", "4i", "2/3", "1/3", 0.1318], ["O", "2c", "1/3", "2/3", 0], ["O", "12l", 0.413, 0.0225, 0.1334]]}}, "values": {"formation_energy_eV_per_atom": -2.994, "energy_above_hull_meV_per_atom": 0, "cohesive_energy_eV_per_atom": 6.37, "band_gap_eV": 4.46, "gap_is_direct": false, "least_direct_gap_eV": 4.67, "density_g_per_cm3": 4.39, "volume_Å3_per_atom": 12.41, "magnetic_order": "none", "dimensions_of_bonding": 3, "is_polar": false, "nearest_neighbours_Å": {"B–O": 1.38, "Be–O": 1.59, "Ba–O": 2.7}, "neighbours": {"Ba1": "9 O (3 at 2.77 and 6 at 2.90 Å) [6 more O at 3.59 Å]", "Ba2": "6 O at 2.70 Å [BaO₆ trigonal prism; 6 more O at 3.43 Å]", "Be": "4 O (1 at 1.59 and 3 at 1.65 Å) [BeO₄ tetrahedron]", "B": "3 O at 1.38 Å", "O1": "2 Be at 1.59 Å (180° apart) and 3 Ba at 2.77 Å", "O2": "1 B at 1.38 Å, 1 Be at 1.65 Å and 2 Ba at 2.70 and 2.90 Å"}, "shortest_distances_of_other_pairs_Å": {"Be–Be": 3.18, "Ba–Be": 3.2}, "lowest_mixture_of_other_formulas": [{"formula": "Ba3(BO3)2", "space_group": "C2/c", "share_of_atoms": 0.423, "formation_energy_eV_per_atom": -3.026, "structure_is_from": "our own calculations"}, {"formula": "BaBe2(BO3)2", "space_group": "C2/c", "share_of_atoms": 0.423, "formation_energy_eV_per_atom": -2.955, "structure_is_from": "OQMD"}, {"formula": "BeO", "space_group": "P6_3mc", "share_of_atoms": 0.154, "formation_energy_eV_per_atom": -2.978, "structure_is_from": "the Materials Project"}], "energy_above_that_mixture_meV_per_atom": -5}, "notes_on_the_results": {"notes": ["Through its 9 O, Ba1 shares faces with 2 Ba, edges with 6 Be, and corners with 6 Ba and 6 B. Through its 6 O, Ba2 shares faces with 2 Ba, and corners with 6 Be and 6 B. Through its 4 O, Be shares edges with 3 Ba, and corners with 3 Ba, 1 Be (Be–O–Be 180°) and 3 B. Through its 3 O, B shares corners with 6 Ba and 3 Be.", "The BaBe₂(BO₃)₂ in the mixture lies 3 meV per atom below a measured form, which is in space group Fddd (COD 4331429).", "The relaxed crystal is itself among the listed phases, one built by analogy with a form of Sr₂Be₂B₂O₇.", "No moments survive from a start with parallel spins.", "The band gap is indirect, from K to Γ. The least direct gap lies at Γ."]}, "run_times": {"relaxation_and_ground_state": ["The learned potential PET-MAD, first guess at the structure, which DFT may not use (26 atoms): 11 s on 4 vCPUs (Intel Xeon).", "r²SCAN single point, 2 runs (26 atoms): 28 s (192 k-points) and 40 s (50 k-points, spin-polarised) on 4 vCPUs (Intel Xeon).", "r²SCAN relaxation (26 atoms, 50 k-points, 5 steps): 16 s on 16 vCPUs (Intel Xeon).", "r²SCAN single point with band energies (26 atoms, 50 k-points, bands at 45 k-points): 17 s on 16 vCPUs (Intel Xeon).", "r²SCAN single point with band energies (26 atoms, 50 k-points, bands at 14 k-points): 35 s on 4 vCPUs (Intel Xeon).", "Together these used 16 vCPU-minutes."]}}